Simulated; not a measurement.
{"formula": "YAsSe4", "space_group": "P-1", "property": "orbital make-up of the electronic states", "method": {"name": "r²SCAN+rVV10, with Löwdin's projections of the states", "program": "our DFT code", "known_error": "In our tests on 61 crystals, our DFT code and VASP agreed within 0.05 eV on a centre and 1 point on a share nine times in ten, but another choice of orbitals often changes a share by 10 to 60% of itself, and typically moves a centre by 0.1 eV, or by 0.3 for an early metal's d and 0.7 for a metal's p."}, "notes": ["Our DFT code projects the states on free atoms' orbitals, made orthogonal by Löwdin's method, and our own script averages over energy, so counts and shares are approximate.", "A shell's centre is the mean energy of the middle 80% of its filled states, over all its element's atoms, and its marks are the means around their 10% and 90% points. Its count includes its share of the bonds, so a formally empty shell has one too.", "Energies are from the valence-band top, and states are counted down to −17 eV. A shell may have gaps between its marks, so its centre is a mean and needn't be a level. Weight in a distant band can pull a mark far out, and the centre too.", "The shares of the highest filled and the lowest empty state are means over any states that are degenerate with them. Those within 0.3 eV can differ, since a flatter band nearby can outweigh that state.", "The rest of the states lies in shells that aren't named, such as most elements' outer s, or in no orbital, as between the atoms. Most metals' empty p shells aren't projected on, so their neighbours' counts and shares take in part of that weight.", "The d shell of Y is wide enough to take in part of the neighbours' states, so its weight in the filled states can be too high.", "These states are calculated without spin–orbit coupling, which would split Se 4p."], "caution": "The crystal's structure or ground state is in some doubt; see the notes after the results.", "values": {"filled_shells": {"Y 4d": {"electrons_per_atom": 1.7, "centre_eV": null, "lower_mark_eV": null, "upper_mark_eV": -0.8}, "As 4s": {"electrons_per_atom": 1.5, "centre_eV": -12.44, "lower_mark_eV": -15.2, "upper_mark_eV": -8.8}, "As 4p": {"electrons_per_atom": 2.9, "centre_eV": null, "lower_mark_eV": null, "upper_mark_eV": -3.3}, "Se 4p": {"electrons_per_atom": 4.4, "centre_eV": -2.17, "lower_mark_eV": -5.0, "upper_mark_eV": -0.6}}, "shares_within_0.3_eV_of_the_valence_band_top_percent": {"Se 4p": 91, "Y 4d": 5, "As 4p": 1, "the rest": 2}, "shares_within_0.3_eV_of_the_conduction_band_bottom_percent": {"Se 4p": 50, "Y 4d": 23, "As 4s": 22, "As 4p": 2, "the rest": 5}, "shares_of_the_highest_filled_state_percent": {"Se 4p": 91, "Y 4d": 6, "the rest": 2}, "shares_of_the_lowest_empty_state_percent": {"Se 4p": 47, "Y 4d": 24, "As 4s": 23, "As 4p": 1, "the rest": 5}}, "structure": {"cell": {"a": 6.843, "b": 6.978, "c": 7.058, "alpha": 83.64, "beta": 88.18, "gamma": 80.56}, "sites": [["Y", "2i", 0.2062, 0.1982, 0.0683], ["As", "2i", 0.3092, 0.7707, 0.7927], ["Se", "2i", 0.0672, 0.0501, 0.7336], ["Se", "2i", 0.1104, 0.5332, 0.7601], ["Se", "2i", 0.412, 0.2591, 0.3959], ["Se", "2i", 0.4028, 0.772, 0.1101]], "relaxed_in": "r²SCAN+rVV10", "starting_structure": "a calculated one from the Alexandria database"}, "ground_state": {"method": "r²SCAN+rVV10", "program": "our DFT code", "energy_above_hull_meV_per_atom": 97, "magnetic_order": "none"}, "notes_on_the_results": {"notes": ["Part of Y 4d lies far down, among the s bands, which pull its lower mark down to −11.6 eV, and can pull its centre too, which comes out at −3.05 eV, so neither is given as a value.", "Part of As 4p lies far down, among the s bands, which pull its lower mark down to −12.8 eV, and can pull its centre too, which comes out at −5.99 eV, so neither is given as a value.", "The remaining notes are on the crystal's structure and ground state.", "At its size, the gap in r²SCAN+rVV10 is typically 20 to 40% too narrow, by our tests, and can be under half the real one."]}, "run_times": {"this_property": ["Our DFT code, r²SCAN+rVV10 single point with density of states (12 atoms, 100 k-points, 576-point k-mesh for the density of states): 51 s on 16 vCPUs (AMD EPYC)."]}}